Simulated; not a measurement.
{"formula": "FeCo2Pt", "space_group": "I-4m2", "property": "magnetocrystalline anisotropy and orbital moments", "method": {"name": "r²SCAN with spin–orbit coupling, in the projected form, by second variation, summed by tetrahedra", "program": "dft", "known_error": "On 20 ferromagnetic metals in our tests, given their measured structures and orders, it had the measured easy direction for 16 and the anisotropy constant within a factor of two for 10, but another order can reverse its sign. r²SCAN has no unique form for spins that can tilt. On 60 random magnets with small cells, in the DFT code but with smearing, older PAW data and coarser k-meshes, the spin–orbit part in its multicollinear form, which we trust less, differed from the projected form's by a median of 21%, and had the other sign for 6. In the projected form, second variation came within 10% of self-consistent runs for 56 of the 58 of those that had both."}, "notes": ["Spin–orbit coupling is added to the collinear state by second variation. In r²SCAN the spin moments within atomic spheres are Fe 3.13, Co1 2.06, Co2 1.96, Pt 0.37 μB. The magnetic atoms are taken to be those of Fe, Co1 and Co2.", "The anisotropy field is 2K/M, the magnetic hardness is √(K/μ₀M²), and the bound on the energy product is for a coercivity as large as that field.", "With so heavy an element, second variation can be a third off a self-consistent result.", "The anisotropy is for 0 K, and includes the dipolar energy. We haven't tested the orbital moments against measurements.", "An element's sites are numbered as they come in the structure.", "The remaining notes are on the crystal's structure and ground state.", "r²SCAN puts the magnetic metals Cr, Fe and Co too low in energy beside many of their compounds, so one that has been made can seem unstable, most of all where that element is among its competing phases.", "r²SCAN can give a metal moments that are too large, or that the real one lacks, and can choose the wrong order."], "structure": {"cell": {"a": 3.68, "c": 7.323}, "sites": [["Fe", "2a", 0, 0, 0], ["Co", "2b", 0, 0, 0.5], ["Co", "2c", 0, 0.5, 0.25], ["Pt", "2d", 0, 0.5, 0.75]], "relaxed_in": "r²SCAN", "starting_structure": "a calculated one from the Alexandria database"}, "values": {"anisotropy_constant_MJ_per_m3": 1.57, "anisotropy_energy_meV_per_magnetic_atom": 0.16, "easy_axis": "c", "direction_is_clear_of_the_k_point_error": true, "anisotropy_field_T": 2.4, "magnetic_hardness_parameter": 0.84, "bound_on_the_energy_product_kJ_per_m3": 557, "spin_magnetisation_T": 1.67, "orbital_moments_μB": {"spins along c": {"Fe": 0.065, "Co1": 0.085, "Co2": 0.083, "Pt": 0.094}, "spins along a": {"Fe": 0.062, "Co1": 0.081, "Co2": 0.078, "Pt": 0.091}}}, "ground_state": {"method": "r²SCAN", "program": "dft", "energy_above_hull_meV_per_atom": 71, "magnetic_order": "ferromagnetic"}, "notes_on_the_results": {"notes": ["The easy axis is c. Spins at right angles to it, along a, cost 0.162 meV per magnetic atom more, so K = 1.57 MJ/m³, to within about 0.14 from the k-points and how they are summed.", "In meV per magnetic atom, the energy along a less that along c is made of +0.167 from spin–orbit coupling in second variation with smearing, +0.000 from removing the smearing and −0.005 from the dipolar fields between the atoms (without a sample's shape). Half the change in each element's spin–orbit energy is Fe −0.095, Co +0.225, Pt +0.051. That splits what two elements cause together equally between them, and would add up to the first part if second order were exact.", "Orbital moments are means over a site's atoms, projected on orthogonalised (Löwdin) atomic orbitals, in second variation, and positive where parallel to the atom's spin.", "The dipolar part is summed over the spin density of the run without spin–orbit coupling. It leaves out each atom's field on itself, taking an atom to be all the points that lie nearest to it.", "In its projected form, r²SCAN sees the spin density only along the direction that is being tested, so a tilt of the spins away from that direction has no exchange field.", "The finest k-mesh has 23,328 points. The directions' energies are summed on it by tetrahedra, which have no smearing but converge more slowly with the k-mesh. The density, the spin and orbital moments and the elements' shares have a Gaussian smearing of 0.1 eV. The PAW data and the cutoff, of 627 eV, are the defaults of the DFT code."]}, "run_times": {"this_property": ["r²SCAN single point (4 atoms, 864 k-points, spin-polarised): 29 s on 4 vCPUs (Intel Xeon).", "NumPy and SciPy, dipolar sum over the spin density: 2 s on 4 vCPUs (Intel Xeon).", "r²SCAN single point with force-theorem magnetic anisotropy, continued from the converged state, 2 runs (4 atoms, 864 k-points, spin-polarised): 3.0 min (6,912-point k-mesh for the non-self-consistent bands) and 7.0 min (23,328-point k-mesh for the non-self-consistent bands) on 4 vCPUs (Intel Xeon).", "Together these used 42 vCPU-minutes."]}}